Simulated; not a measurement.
{"formula": "K2IrTa3O12", "space_group": "R-3m", "property": "band gap", "method": {"name": "HSE06, without phonons or spin–orbit coupling", "program": "dft", "known_error": "In our tests HSE06 and r²SCAN disagreed on which magnets are half-metals, as on Co₂MnSi and Co₂FeSi, and we have no test of one spin's gap against measurement."}, "notes": ["HSE06 exaggerates a metal's splitting of the spins, and can make a half-metal of one that really has no such gap, or no moments.", "The calculation keeps the crystal's symmetry, so it could miss a gap that needs orbitals or charges to order, or atoms to pair.", "Spin–orbit coupling, which is left out, can open a gap in a partly filled 4d or 5d shell.", "An atomic sphere holds only a third to three quarters of a 4d or 5d ion's spin.", "The remaining notes are on the crystal's structure and ground state.", "Without a U, r²SCAN can turn an insulating oxide or halide with moments into a metal.", "The magnetic orders were compared without spin–orbit coupling, which is strong on Ir, and can change which is lowest.", "r²SCAN can give a metal moments that are too large, or that the real one lacks, and can choose the wrong order."], "caution": "The crystal's structure or ground state is in some doubt; see the notes after the results.", "structure": {"cell": {"a": 7.358, "c": 17.854}, "sites": [["K", "6c", 0, 0, 0.3922], ["Ir", "3a", 0, 0, 0], ["Ta", "9d", 0.5, 0, 0.5], ["O", "18h", 0.1213, 0.8787, 0.94], ["O", "18h", 0.1266, 0.8734, 0.1887]], "relaxed_in": "r²SCAN", "starting_structure": "a calculated one from the Alexandria database"}, "values": {"band_gap_eV": 0.0, "gap_of_one_spin_eV": 1.97, "sizes_of_the_largest_moments_within_atomic_spheres_μB": {"Ir": 0.84, "O": 0.11}}, "ground_state": {"method": "r²SCAN", "program": "dft", "energy_above_hull_meV_per_atom": 85, "band_gap_eV": 0.0, "band_gap_with_spin_orbit_eV": 0.0, "magnetic_order": "ferromagnetic", "kind_of_order_is_decided_in_this_method": false}, "notes_on_the_results": {"notes": ["It is a half-metal in HSE06: the minority spin has a gap of 1.97 eV, with the Fermi level about 0.8 eV above the gap's lower edge.", "In r²SCAN it is a half-metal too.", "The remaining notes are on the crystal's structure and ground state.", "The magnetic order is undecided, since the lowest states are too close to rank with confidence.", "The Ir ions lie on a symmetry axis and, by a rough count from the net moment, may have their d level partly filled. Uniform strains that split it led to no clearly lower state, but no run started from a Jahn–Teller distortion that alternates from ion to ion. So r²SCAN could have missed a gap that needs such a distortion, or an order of the orbitals or charges.", "The ground state's Fermi level lies about 0.2 eV below a gap of about 0.4 eV, with 1 hole between them for every 18 atoms.", "Spin–orbit coupling takes the ground state's density of states at the Fermi level from 0.29 to 0.15 per eV per atom."]}, "run_times": {"this_property": ["HSE06 single point with band energies (18 atoms, 4×4×4 k-mesh, bands at 5 k-points, spin-polarised): 1.7 min on 16 vCPUs (Intel Xeon).", "HSE06 single point with band energies (18 atoms, 4×4×4 k-mesh, bands at 5 k-points, spin-polarised): 94 s on 32 vCPUs (Intel Xeon).", "PBEsol+U single point, 6 runs (18 atoms, 2×2×2 k-mesh, spin-polarised): 6 to 12 s each on 4 vCPUs (Intel Xeon), summing to 61 s.", "PBEsol+U search for the lowest filling of the orbitals (18 atoms, 2×2×2 k-mesh, spin-polarised, light settings): 29 s on 4 vCPUs (Intel Xeon).", "Together these used 83 vCPU-minutes."]}}